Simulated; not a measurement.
{"formula": "SmNiGe3", "space_group": "Cmmm", "property": "orbital make-up of the electronic states", "method": {"name": "r²SCAN, with Löwdin's projections of the states", "program": "our DFT code", "known_error": "In our tests on 61 crystals, our DFT code and VASP agreed within 0.05 eV on a centre and 1 point on a share nine times in ten, but another choice of orbitals often changes a share by 10 to 60% of itself, and typically moves a centre by 0.1 eV, or by 0.3 for an early metal's d and 0.7 for a metal's p."}, "notes": ["Our DFT code projects the states on free atoms' orbitals, made orthogonal by Löwdin's method, and our own script averages over energy, so counts and shares are approximate.", "A shell's centre is the mean energy of the middle 80% of its filled states, over all its element's atoms, and its marks are the means around their 10% and 90% points. Its count includes its share of the bonds, so a formally empty shell has one too.", "Energies are from the Fermi level, and states are counted down to −12 eV, or −17 for Sm 5d, Ge 4s and Ge 4p. A shell may have gaps between its marks, so its centre is a mean and needn't be a level. Weight in a distant band can pull a mark far out, and the centre too.", "Densities of states are of both spins, and are converged to about 5%, except beside narrow peaks and in dips. Those at the Fermi level are averaged over about 0.1 eV, so beside a steep edge they take in its tail.", "The rest of the states lies in shells that aren't named, such as most elements' outer s, or in no orbital, as between the atoms. Most metals' empty p shells aren't projected on, so their neighbours' counts and shares take in part of that weight.", "The d shell of Sm is wide enough to take in part of the neighbours' states, so its weight in the filled states and at the Fermi level can be too high.", "The remaining notes are on the crystal's structure and ground state.", "Sm is calculated as trivalent, with its 4f electrons held in the core, so their moment and levels are left out. Its PAW file is pslibrary's, regenerated with an added f projector that was set by agreement with VASP."], "structure": {"cell": {"a": 4.104, "b": 21.598, "c": 4.127}, "sites": [["Sm", "4i", 0, 0.1683, 0], ["Ni", "4j", 0, 0.3909, 0.5], ["Ge", "4i", 0, 0.4431, 0], ["Ge", "4j", 0, 0.057, 0.5], ["Ge", "4j", 0, 0.2839, 0.5]], "relaxed_in": "r²SCAN", "starting_structure": "a calculated one from the Materials Project"}, "values": {"filled_shells": {"Sm 5d": {"electrons_per_atom": 2.3, "centre_eV": -2.79, "lower_mark_eV": -8.5, "upper_mark_eV": -0.5}, "Ni 3d": {"electrons_per_atom": 8.9, "centre_eV": -2.46, "lower_mark_eV": -3.9, "upper_mark_eV": -1.2}, "Ge 4s": {"electrons_per_atom": 1.4, "centre_eV": -9.05, "lower_mark_eV": -11.5, "upper_mark_eV": -4.6}, "Ge 4p": {"electrons_per_atom": 2.8, "centre_eV": -3.55, "lower_mark_eV": -8.1, "upper_mark_eV": -1.1}}, "states_at_the_fermi_level_per_eV_per_atom": 0.26, "mean_states_per_eV_per_atom_in_ranges_from_the_fermi_level": {"−1.5 to 0 eV": 0.5, "−0.3 to 0 eV": 0.27, "0 to 0.3 eV": 0.23, "0 to 1.5 eV": 0.27}, "shares_at_the_fermi_level_percent": {"Ge 4p": 35, "Sm 5d": 33, "Ni 3d": 24, "Ge 4s": 5, "the rest": 4}, "states_at_the_fermi_level_per_eV_per_atom_of_its_element": {"Sm 5d": 0.42, "Ni 3d": 0.31, "Ge 4s": 0.02, "Ge 4p": 0.15}}, "ground_state": {"method": "r²SCAN", "program": "our DFT code", "energy_above_hull_meV_per_atom": 0, "magnetic_order_without_4f_moments": "none"}, "notes_on_the_results": {"notes": ["Within 1.5 eV of the Fermi level the density of states, per eV and atom and averaged over about 0.1 eV, is highest (0.80) at the lower end of that range. Within 1.5 eV of the Fermi level it is lowest (0.22) at +0.25 eV."]}, "run_times": {"this_property": ["Our DFT code, r²SCAN single point with density of states (10 atoms, 9×9×9 k-mesh, 16×16×16 k-mesh for the density of states): 57 s on 16 vCPUs (AMD EPYC)."]}}